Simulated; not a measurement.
{"formula": "Ag2HfTeO6", "space_group": "R3", "property": "Seebeck coefficient against doping and temperature", "of": {"carriers": "electrons"}, "method": {"name": "Boltzmann equation at a constant relaxation time, on HSE06's bands with spin–orbit coupling, as our own script fitted them to its levels and r²SCAN's", "program": "The DFT code and BoltzTraP2 26.3.1", "known_error": "In our only tests with gaps over 1 eV in r²SCAN, on three oxides and TiCoSb, whose gaps reach 2.2 eV, it fell short of all 14 measured coefficients, typically by a third."}, "notes": ["BoltzTraP2 interpolated the bands from 220 k-points that symmetry leaves distinct, and misses further points near the edges by about 1 meV.", "Each mass is that of one parabolic band with as many electrons and the same conductivity or Seebeck coefficient.", "The values without an axis are for grains of all orientations side by side.", "While one sign of carrier conducts, the coefficient depends on how the relaxation time changes with energy, and not on its length. The second set of values has scattering in proportion to the density of states, which in doped crystals missed measurements by more, nearly always falling short, and sometimes had the wrong sign.", "The highest power factor is sought among the dopings of 10¹⁷ to 10²¹ per cm³ that give the coefficient the carriers' own sign, and leave the Fermi level within 0.5 eV of the gap.", "Doping only moves the Fermi level in the static crystal's bands, which is crude at 10²¹ per cm³. Phonon drag and polarons are left out, and whether the crystal can be so doped or so heated isn't calculated.", "The remaining notes are on the crystal's structure and ground state.", "r²SCAN puts Cu's and Ag's filled d levels too high, so such a compound's gap is typically 0.8 to 1.5 eV too narrow, and can close."], "caution": "Some of these results are doubtful; see the notes after them.", "values": {"net_doping_per_cm3": [1e+18, 1e+19, 1e+20, 1e+21], "seebeck_coefficient_microvolt_per_K": {"300 K": [-369, -182, -54, null], "600 K": [-460, -266, -102, null], "900 K": [-514, -318, -141, null]}, "seebeck_coefficient_with_scattering_by_density_of_states_microvolt_per_K": {"300 K": [-319, -140, -32, null], "600 K": [-409, -218, -65, null], "900 K": [-461, -266, -96, null]}, "seebeck_coefficient_by_axis_microvolt_per_K": {"a": {"300 K": [-369, -182, -54, null], "600 K": [-460, -266, -103, null], "900 K": [-515, -319, -142, null]}, "c": {"300 K": [-368, -181, -53, null], "600 K": [-458, -263, -99, null], "900 K": [-510, -314, -136, null]}}, "conductivity_over_relaxation_time_1e18_per_ohm_m_s": {"300 K": [0.073, 0.72, 6.7, null], "600 K": [0.07, 0.7, 6.6, null], "900 K": [0.068, 0.67, 6.4, null]}, "conductivity_over_relaxation_time_by_axis_1e18_per_ohm_m_s": {"a": {"300 K": [0.079, 0.79, 7.4, null], "600 K": [0.077, 0.76, 7.2, null], "900 K": [0.074, 0.74, 7.1, null]}, "c": {"300 K": [0.061, 0.6, 5.4, null], "600 K": [0.058, 0.57, 5.3, null], "900 K": [0.055, 0.55, 5.1, null]}}, "fermi_level_above_the_conduction_band_bottom_eV": {"300 K": [-0.04, 0.03, 0.19, null], "600 K": [-0.15, -0.02, 0.18, null], "900 K": [-0.27, -0.08, 0.16, null]}, "conductivity_mass_in_electron_masses": {"300 K": [0.39, 0.39, 0.42, null], "600 K": [0.4, 0.4, 0.43, null], "900 K": [0.42, 0.42, 0.44, null]}, "seebeck_mass_in_electron_masses": {"300 K": [0.38, 0.38, 0.39, null], "600 K": [0.38, 0.39, 0.4, null], "900 K": [0.39, 0.39, 0.4, null]}, "highest_power_factor_over_relaxation_time_1e10_W_per_m_K2_s": {"300 K": 2.6, "600 K": 7.1, "900 K": 13}, "doping_at_that_power_factor_per_cm3": {"300 K": 2e+19, "600 K": 6e+19, "900 K": 1e+20}, "seebeck_coefficient_at_that_power_factor_microvolt_per_K": {"300 K": -134, "600 K": -134, "900 K": -136}, "gap_of_these_bands_eV": 2.31}, "structure": {"cell": {"a": 5.444, "c": 16.259}, "sites": [["Ag", "3a", 0, 0, 0], ["Ag", "3a", 0, 0, 0.2729], ["Hf", "3a", 0, 0, 0.4749], ["Te", "3a", 0, 0, 0.7951], ["O", "9b", 0.0625, 0.6991, 0.5335], ["O", "9b", 0.0658, 0.344, 0.398]], "relaxed_in": "r²SCAN", "starting_structure": "a calculated one, made by putting other elements into a structure from the Materials Project or the Crystallography Open Database and relaxing it with the learned potential PET-OMat"}, "ground_state": {"method": "r²SCAN", "program": "dft", "energy_above_hull_meV_per_atom": 42, "magnetic_order": "none"}, "notes_on_the_results": {"notes": ["The bands are r²SCAN's, corrected by a fit to HSE06's own levels at 37 k-points. Near the edges the fit misses a point that is left out of it by about 2 meV, on average.", "The bands have a gap of 2.31 eV, against a gap of 1.14 eV in r²SCAN with spin–orbit coupling.", "Within 0.3 eV of their bottom, the conduction bands have minima at Γ (one valley).", "A null Seebeck coefficient at one doping is where the Fermi level would lie over 0.5 eV beyond the gap, which wasn't calculated."]}, "run_times": {"this_property": ["r²SCAN+SOC single point with band energies, 6 runs (10 atoms, 81 k-points): from 7 s (bands at 5 k-points) to 25 s (bands at 69 k-points) on 16 vCPUs, summing to 82 s.", "Gaussian-process model of a hybrid's correction to the bands, 3 runs: 1 to 2 s each on 4 vCPUs (Intel Xeon), summing to 4 s.", "HSE06+SOC single point with band energies, 2 runs (10 atoms, 25 k-points, light settings): 84 s (bands at 14 k-points) and 2.5 min (bands at 18 k-points) on 16 vCPUs.", "BoltzTraP2, band interpolation and Boltzmann transport (10 atoms, 14 bands, 220 irreducible k-points): 11 s on 4 vCPUs (Intel Xeon).", "BoltzTraP2, band interpolation and search for valleys (10 atoms, 14 bands, 220 irreducible k-points): 4 s on 4 vCPUs (Intel Xeon).", "Together these used 85 vCPU-minutes."]}}